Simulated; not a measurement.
{"formula": "LiAgCu2Cl4", "space_group": "I-42m", "property": "band gap", "method": {"name": "HSE06, without phonons or spin–orbit coupling, but for the values that name the coupling", "program": "dft", "known_error": "In our tests on 80 compounds of Cu or Ag, HSE06 missed the measured gap by 0.35 eV on average, and was usually too narrow."}, "notes": ["The remaining notes are on the crystal's structure and ground state.", "r²SCAN binds monovalent Cu in halides too weakly against divalent Cu and the metal, by 0.3 to 0.5 eV for each Cu atom in our tests against measurement. So it makes the real CuCl, CuBr and CuI unstable, and halides with less Cu too stable."], "structure": {"cell": {"a": 5.551, "c": 10.974}, "sites": [["Li", "2a", 0, 0, 0], ["Ag", "2b", 0, 0, 0.5], ["Cu", "4d", 0, 0.5, 0.25], ["Cl", "8i", 0.232, 0.232, 0.1361]], "relaxed_in": "r²SCAN", "starting_structure": "a calculated one from the Alexandria database"}, "values": {"band_gap_eV": 2.85, "gap_type": "direct", "valence_top_at": "Γ", "conduction_bottom_at": "Γ", "least_direct_gap_eV": 2.85, "band_gap_with_spin_orbit_eV": 2.78}, "ground_state": {"method": "r²SCAN", "program": "dft", "energy_above_hull_meV_per_atom": 45, "band_gap_eV": 1.4, "magnetic_order": "none"}, "notes_on_the_results": {"notes": ["The gap with spin–orbit coupling is HSE06's, less the 0.07 eV that the coupling takes from the gap in r²SCAN on this structure."]}, "run_times": {"this_property": ["HSE06 single point with band energies (8 atoms, 5×5×5 k-mesh, bands at 4 k-points): 55 s on 16 vCPUs (Intel Xeon).", "r²SCAN+SOC single point with band energies (8 atoms, 75 k-points, with a search for the band edges over many further k-points): 36 s on 16 vCPUs (Intel Xeon).", "Together these used 24 vCPU-minutes.", "Of these, the runs added for a study of the band edges with spin–orbit coupling (methods run: r²SCAN+SOC) used 9.6 vCPU-minutes.", "A calculation may also rest on runs that weren't added for it."]}}